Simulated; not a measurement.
{"formula": "Ba3SiO5", "space_group": "I4/mcm", "property": "point defect", "of": {"defect": "Al on Si's site"}, "method": {"name": "HSE06 supercell at one k-point, with the atoms held where r²SCAN left them after a search in PBEsol, and corrected for its size", "program": "VASP 6.6.1, with our DFT code for the band gap and the permittivities, and pydefect 0.10.1 for the correction", "known_error": "Only two deep acceptors' levels were checked, which were 0.06 and 0.13 eV deeper than measured; it binds localised holes less deeply than our study in r²SCAN, by up to 2 eV in the widest gaps."}, "notes": ["Charges from +1 to −1 were calculated, in a supercell of 72 atoms whose images lie 10.3 Å apart. There, at one mean-value k-point, away from Γ, VASP relaxed seven defect structures with PBEsol, and then, with r²SCAN, the best at each charge that the defect held. A relaxation stops, often at its first step in the second functional, once it is predicted to gain under 4 meV more in the first or 8 meV in the second, and that gain is counted. One that runs out of steps may have up to 50 meV left. The size correction (after Kumagai and Oba) uses a static permittivity of 20 to 28 by axis.", "Only the nearest neighbours are listed, so longer bonds may be left out.", "The remaining notes are on the crystal's structure and ground state.", "The gap in r²SCAN is typically 20 to 30% too narrow, by our tests."], "caution": "Some of these results are doubtful; see the notes after them.", "values": {"host_band_gap_eV": 5.01, "stable_charges": [0, -1], "further_charges_may_be_stable": true, "transition_levels": [{"charges": "0/-1", "above_valence_band_eV": null, "below_conduction_band_eV": null}]}, "structure": {"cell": {"a": 7.299, "c": 11.273}, "sites": [["Ba", "4a", 0, 0, 0.25], ["Ba", "8h", 0.1824, 0.6824, 0], ["Si", "4b", 0, 0.5, 0.25], ["O", "4c", 0, 0, 0], ["O", "16l", 0.1272, 0.6272, 0.3373]], "relaxed_in": "r²SCAN", "starting_structure": "a measured one from the Crystallography Open Database"}, "ground_state": {"method": "r²SCAN", "program": "our DFT code", "energy_above_hull_meV_per_atom": 0, "magnetic_order": "none"}, "notes_on_the_results": {"notes": ["VASP then ran HSE06 on two of the defect's structures and on the perfect cell, with the atoms held. Those are the states that were stable in r²SCAN or might become so, and the hybrid hasn't tested any other charge. The valence-band top is the perfect cell's highest level, moved by r²SCAN's step from its k-point to the true top, and the gap of 5.0 eV is HSE06's by our DFT code.", "As the Fermi level rises through the gap, the defect's charge goes from 0 to −1. (0/−1) isn't settled: at a charge of 0, the study in r²SCAN, with self-interaction taken out, traps its hole, and the hybrid binds it less than that study does, and by under 0.6 eV if at all, on a structure from that study. It isn't known whether the defect can turn positive.", "Counting from the valence-band top, the study from r²SCAN's energies, in the same gap, has (0/−1) at 0.73 eV. That study's energy at a charge of 0 isn't plain r²SCAN's, whose self-interaction tends to spread a carrier. The trapped hole's energy is taken from its orbital, as calculated in the same structure without that carrier.", "At a charge of −1, it has 4 O at 1.76 Å, where Si had 4 O at 1.64 Å.", "With self-interaction taken out, the study in r²SCAN traps a hole 0.73 eV from the valence-band top, at a charge of 0. Methods can differ by half an eV or more on such a carrier, even on one structure.", "These further numbers aren't settled. A state at a charge of 0 isn't counted, since a carrier is bound less than in r²SCAN with its self-interaction taken out. If it is counted, then by HSE06's own states, at 0 and −1, (0/−1) lies 0.31 eV above the valence-band top. The energy of so spread a hole depends on the cell. At its one k-point, the perfect crystal's highest filled level lies 0.17 eV below the valence-band top, and the hole gains up to 0.11 eV by exchange with itself.", "No starting structure put a second hole into the first one's distortion, so a state with two may lie lower than any here, which would deepen its level or add one.", "HSE06 often makes so wide a gap too narrow, by a few tenths of an eV or, in the widest, by over 2 eV, so levels may lie further from one edge or both than is given, and one just inside the true gap may be missed."]}, "run_times": {"this_property": ["Our DFT code, r²SCAN single point (18 atoms, 32 k-points): 8 s on 4 vCPUs (AMD EPYC).", "Our DFT code, HSE06 single point with band energies (18 atoms, 16 k-points, bands at 1 k-point): 31 s on 16 vCPUs (AMD EPYC).", "Our DFT code, r²SCAN single point with band energies (18 atoms, 75 k-points, bands at 4 k-points): 6 s on 4 vCPUs (AMD EPYC).", "Our DFT code, r²SCAN DFPT Γ-point phonons, permittivity and Born charges with their ground state (18 atoms, 32 k-points, 32-point k-mesh for the density and further k-points of its own for the field's response): 26 s on 16 vCPUs (AMD EPYC).", "pydefect, finite-size charge corrections, 13 runs: 2 to 5 s each on 4 vCPUs, summing to 34 s.", "Its runs, timed or not, include those on the perfect crystal, and the semilocal search for the defect's structures."]}}